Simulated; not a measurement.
{"material": "amorphous SiO₂/largely crystalline HfO₂ with an oxide layer of 75% Lu and 25% Al", "family": "dipole layers between amorphous silica and largely crystalline hafnia", "design": {"dopant": "Al", "codopant": "Lu", "share": 75}, "added_cations_1e14_per_cm2": {"Al": 1.81, "Lu": 5.44}, "method": "Learned potentials made this structure. NEP89 quenched the two films, and PET-MAD relaxed them, and then, with every mass set to 25 u, melted the middle of the stack at 5000 K, held it at 3200 K for 4.5 ps, cooled it to 1400 K in 9 ps and then to 100 K, and relaxed it. r²SCAN at 500 eV (PAW, Γ point, dipole correction) then relaxed it for up to 12 steps, towards 0.12 eV/Å. Atoms tagged 0 stayed where the potentials put them, and those tagged 2 moved as one body. The undoped stacks' and crystalline oxides' values were calculated beforehand in the DFT code, with the same PAW files. A threshold shift is the vacuum step of a blank, which is the same stack with a layer of HfO₂, less this stack's.", "check_against_measurements": "This method missed its check: for six elements, differences between mean shifts were 0.32 V off, where 0.25 was allowed and predicting no change gives 0.44. That supports a large change's direction, and not its size. The other quantities are unchecked. Measured with Al alone, in other stacks: +40 mV for each 10¹⁴/cm² (Suarez-Segovia et al., IEEE Electron Device Letters), and +0.12 V for 0.56 nm of its oxide (Zheng et al., IEEE Transactions on Electron Devices, 2022). No measured shift was compared for Lu.", "limits": "There is no silicon channel, gate metal or fixed charge, and the layer was put at the interface by hand. The potentials have no explicit long-range electrostatics. PET-MAD's energies favour large dipoles more than r²SCAN's do, so it probably exaggerates differences between layers. The slab's free faces can set its gap. The melt's height is fixed by an assumed volume for each oxide, which the added thickness mostly repeats.", "note": "This is one small glass. Its step scatters from glass to glass by 0.6 to 1.2 V, depending on the layer, so only the mean of many is a prediction. A state's shares are as the DFT code divides it among the atoms, and another division would give other shares.", "zero_of_the_shifts": "The blank only adds HfO₂ to HfO₂, which should shift nothing, yet its vacuum step lies 0.26 ± 0.05 V from that of the stack with no layer, for an unknown cause. So the zero of these shifts is unsure by about that much, and those from the blank were mostly more negative than the measured ones. This layer's mean shift is negative from the blank and positive from the stack with no layer, so the calculation doesn't show which way it moves a threshold.", "threshold_shift_of_all_cells_V": {"mean": -0.116, "standard_error": 0.075, "cells": 128, "mean_from_the_stack_with_no_layer": 0.149}, "r2SCAN": {"vacuum_step_hafnia_less_silica_eV": -2.597, "slab_gap_eV": 3.099, "highest_filled_state_shares": {"O": 0.86, "Si": 0.02, "Hf": 0.0, "Lu": 0.12, "Al": 0.0}, "lowest_empty_state_shares": {"O": 0.4, "Si": 0.0, "Hf": 0.6, "Lu": 0.0, "Al": 0.0}, "threshold_shift_V": 0.653, "largest_force_left_eV_per_angstrom": 0.058, "dopants": {"Al": {"effective_coordination_number": 3.97, "oxygen_bond_angstrom": 1.757, "share_of_its_oxygens_on_Si": 0.62, "share_of_its_oxygens_on_Hf": 0.25}, "Lu": {"effective_coordination_number": 4.89, "oxygen_bond_angstrom": 2.175, "share_of_its_oxygens_on_Si": 0.79, "share_of_its_oxygens_on_Hf": 0.21}}, "Si_O_Si_bridges": 37, "oxygens_on_one_Si": 22, "O_O_bonds": 0}, "structure_from_the_learned_potentials": {"cell_angstrom": [10.5, 10.5, 29.0], "elements": "O O O O O Si Si O Si Si Si Si O O O O O O Si O O O Si O Si Si O Si Si O O O O O O Si O O O O Si O O O O Si Si Si O O O Si Si Si O O O O O O O Si O O O Si O O Si Si O O Hf Hf O Hf Hf O Hf O O O O O Hf O O O O Hf O O Hf Hf Hf Hf Hf O Hf O O Hf Hf O O O O O O O O Hf O O Hf O Hf O O O O O Hf O O Hf O O O O O Hf O O O O Hf O Hf O O O Hf O O O O Lu O O Al O O O O Lu Lu Lu Lu O O O Al Lu", "tags": "11100010101011010011110001001100010111001110101101010011110111000111000021212112221112111112212111112221211122222222222121111112212221112112122211111111111111111111", "positions_angstrom": [[7.07, 0.675, 9.443], [1.057, 7.974, 9.364], [7.311, 9.518, 18.274], [3.056, 2.138, 5.298], [9.836, 2.84, 7.591], [6.588, 8.017, 8.548], [0.303, 9.417, 16.312], [6.633, 6.939, 7.344], [2.646, 8.252, 9.266], [5.746, 5.693, 6.856], [6.188, 10.43, 15.139], [9.728, 3.36, 6.036], [9.969, 1.441, 12.203], [2.528, 7.322, 12.932], [7.892, 8.933, 8.393], [1.716, 2.635, 11.639], [4.562, 0.267, 6.465], [6.863, 2.815, 7.531], [5.453, 4.37, 15.148], [0.526, 1.533, 9.704], [7.076, 1.552, 11.967], [6.508, 7.4, 10.05], [1.737, 2.535, 6.132], [1.404, 1.349, 7.208], [3.181, 6.99, 6.711], [0.481, 6.541, 9.844], [0.522, 5.616, 8.54], [4.098, 9.515, 7.332], [0.232, 2.384, 11.057], [3.152, 8.475, 10.772], [2.936, 9.624, 8.484], [5.341, 8.984, 8.221], [10.031, 4.957, 6.162], [1.658, 2.473, 14.41], [1.696, 6.51, 6.31], [2.341, 3.034, 13.057], [1.318, 5.913, 11.105], [2.454, 4.642, 13.124], [3.284, 7.019, 8.346], [5.412, 4.876, 8.217], [2.328, 8.748, 12.16], [9.901, 3.671, 10.736], [7.793, 6.765, 12.792], [1.871, 3.975, 6.9], [5.128, 0.215, 13.9], [6.883, 3.196, 5.936], [3.107, 3.557, 16.751], [4.296, 0.6, 12.553], [3.531, 8.483, 6.209], [1.958, 4.543, 16.326], [0.426, 2.668, 5.176], [2.68, 5.895, 12.082], [5.512, 3.273, 8.331], [0.095, 1.511, 8.163], [9.5, 6.719, 10.446], [5.397, 5.482, 16.33], [3.739, 2.077, 13.045], [4.026, 4.017, 18.059], [6.562, 4.777, 5.807], [4.917, 0.563, 11.088], [9.115, 9.901, 10.465], [8.382, 10.305, 9.085], [9.449, 0.382, 8.066], [4.343, 6.039, 6.131], [8.344, 2.953, 5.328], [6.26, 1.453, 10.628], [5.653, 2.798, 9.877], [4.02, 5.721, 11.273], [0.892, 5.282, 7.002], [4.426, 1.811, 6.089], [4.299, 2.592, 7.512], [5.72, 2.302, 5.241], [7.37, 1.773, 23.394], [9.05, 0.233, 18.5], [2.117, 0.63, 23.813], [0.538, 8.006, 19.727], [3.87, 1.78, 23.394], [5.62, 9.388, 20.156], [0.08, 4.075, 15.608], [2.114, 5.883, 23.821], [0.367, 3.033, 21.815], [9.117, 8.323, 23.763], [5.368, 6.916, 19.536], [3.893, 9.278, 18.114], [3.985, 2.901, 19.779], [5.622, 0.629, 23.817], [6.805, 3.471, 15.239], [9.274, 2.624, 15.735], [2.596, 2.009, 17.022], [7.406, 2.87, 19.68], [5.806, 1.681, 19.804], [0.365, 5.558, 22.007], [3.865, 7.033, 23.391], [2.182, 0.107, 18.168], [9.118, 9.691, 22.285], [5.746, 5.397, 18.243], [7.37, 8.047, 19.599], [5.64, 4.22, 20.114], [9.014, 5.386, 18.123], [9.41, 6.898, 19.432], [9.115, 5.881, 23.824], [0.367, 1.776, 23.394], [5.619, 9.694, 22.288], [3.65, 1.08, 19.099], [5.617, 5.885, 23.821], [2.082, 9.52, 20.116], [7.377, 1.008, 14.981], [2.104, 3.639, 20.106], [7.37, 0.308, 21.996], [5.617, 3.071, 23.768], [9.118, 3.068, 23.777], [2.116, 9.697, 22.285], [2.114, 8.324, 23.757], [0.366, 8.284, 21.804], [7.368, 7.03, 23.393], [0.366, 0.311, 21.998], [9.117, 4.44, 22.302], [7.377, 3.031, 21.815], [5.614, 8.326, 23.763], [7.46, 1.524, 17.849], [3.868, 8.285, 21.805], [10.382, 3.861, 17.95], [0.227, 2.928, 19.652], [9.079, 4.247, 20.152], [9.62, 10.475, 16.624], [5.542, 0.151, 18.46], [2.175, 6.927, 19.578], [7.372, 8.28, 21.807], [3.866, 5.557, 22.008], [3.059, 10.07, 12.831], [3.871, 0.311, 22.001], [5.617, 4.445, 22.299], [2.119, 3.071, 23.768], [6.703, 8.939, 15.238], [7.341, 6.679, 18.091], [9.485, 5.663, 16.241], [0.366, 7.032, 23.39], [0.816, 9.206, 12.023], [3.773, 8.11, 19.728], [9.116, 0.624, 23.815], [9.154, 9.369, 20.079], [7.369, 5.557, 22.007], [2.114, 4.444, 22.297], [3.869, 3.033, 21.812], [8.993, 1.695, 19.932], [0.567, 1.091, 18.808], [10.34, 8.32, 15.299], [6.008, 5.565, 11.95], [0.635, 8.952, 17.925], [4.212, 3.279, 15.547], [7.665, 2.256, 16.224], [5.254, 5.051, 13.751], [1.781, 10.173, 16.106], [8.71, 9.301, 12.951], [9.951, 4.198, 13.73], [8.396, 7.977, 14.536], [8.133, 8.095, 11.207], [8.244, 2.568, 13.403], [9.327, 5.166, 12.038], [5.198, 0.438, 16.395], [7.53, 4.152, 12.149], [7.354, 4.121, 18.054], [9.899, 10.196, 12.046], [3.181, 1.104, 15.16]]}, "structure_after_r2SCAN": {"cell_angstrom": [10.5, 10.5, 29.0], "elements": "O O O O O Si Si O Si Si Si Si O O O O O O Si O O O Si O Si Si O Si Si O O O O O O Si O O O O Si O O O O Si Si Si O O O Si Si Si O O O O O O O Si O O O Si O O Si Si O O Hf Hf O Hf Hf O Hf O O O O O Hf O O O O Hf O O Hf Hf Hf Hf Hf O Hf O O Hf Hf O O O O O O O O Hf O O Hf O Hf O O O O O Hf O O Hf O O O O O Hf O O O O Hf O Hf O O O Hf O O O O Lu O O Al O O O O Lu Lu Lu Lu O O O Al Lu", "tags": "11100010101011010011110001001100010111001110101101010011110111000111000021212112221112111112212111112221211122222222222121111112212221112112122211111111111111111111", "positions_angstrom": [[7.09, 0.673, 9.456], [1.074, 7.977, 9.392], [7.355, 9.503, 18.327], [3.056, 2.138, 5.298], [9.836, 2.84, 7.591], [6.588, 8.017, 8.548], [0.384, 9.37, 16.341], [6.633, 6.939, 7.344], [2.662, 8.252, 9.267], [5.746, 5.693, 6.856], [6.246, 10.443, 15.157], [9.728, 3.36, 6.036], [9.995, 1.446, 12.206], [2.545, 7.32, 12.929], [7.892, 8.933, 8.393], [1.737, 2.635, 11.656], [4.562, 0.267, 6.465], [6.863, 2.815, 7.531], [5.518, 4.361, 15.187], [0.532, 1.547, 9.706], [7.086, 1.566, 11.971], [6.515, 7.403, 10.052], [1.737, 2.535, 6.132], [1.404, 1.349, 7.208], [3.181, 6.99, 6.711], [0.504, 6.535, 9.846], [0.522, 5.616, 8.54], [4.098, 9.515, 7.332], [0.255, 2.392, 11.061], [3.191, 8.475, 10.77], [2.936, 9.624, 8.484], [5.341, 8.984, 8.221], [10.031, 4.957, 6.162], [1.713, 2.48, 14.435], [1.696, 6.51, 6.31], [2.373, 3.038, 13.065], [1.344, 5.898, 11.105], [2.485, 4.644, 13.136], [3.284, 7.019, 8.346], [5.412, 4.876, 8.217], [2.384, 8.752, 12.162], [9.922, 3.686, 10.768], [7.822, 6.786, 12.796], [1.871, 3.975, 6.9], [5.195, 0.26, 13.922], [6.883, 3.196, 5.936], [3.178, 3.532, 16.78], [4.349, 0.607, 12.568], [3.531, 8.483, 6.209], [2.03, 4.528, 16.378], [0.426, 2.668, 5.176], [2.7, 5.892, 12.087], [5.512, 3.273, 8.331], [0.095, 1.511, 8.163], [9.526, 6.729, 10.461], [5.462, 5.47, 16.377], [3.77, 2.079, 13.046], [4.096, 3.982, 18.094], [6.562, 4.777, 5.807], [4.947, 0.552, 11.094], [9.146, 9.903, 10.462], [8.394, 10.3, 9.086], [9.449, 0.382, 8.066], [4.343, 6.039, 6.131], [8.344, 2.953, 5.328], [6.273, 1.457, 10.626], [5.657, 2.794, 9.881], [4.05, 5.717, 11.297], [0.892, 5.282, 7.002], [4.426, 1.811, 6.089], [4.299, 2.592, 7.512], [5.72, 2.302, 5.241], [7.431, 1.728, 23.437], [9.1, 0.225, 18.538], [2.178, 0.585, 23.856], [0.61, 7.998, 19.76], [3.93, 1.735, 23.436], [5.67, 9.367, 20.206], [0.159, 4.046, 15.626], [2.175, 5.838, 23.864], [0.427, 2.988, 21.858], [9.178, 8.278, 23.805], [5.417, 6.902, 19.558], [3.946, 9.268, 18.161], [4.048, 2.885, 19.816], [5.682, 0.584, 23.859], [6.877, 3.474, 15.286], [9.369, 2.607, 15.819], [2.676, 1.979, 17.041], [7.472, 2.848, 19.715], [5.865, 1.663, 19.825], [0.425, 5.514, 22.049], [3.925, 6.988, 23.434], [2.244, 0.103, 18.184], [9.178, 9.646, 22.327], [5.819, 5.374, 18.279], [7.432, 8.03, 19.635], [5.707, 4.197, 20.161], [9.096, 5.361, 18.166], [9.496, 6.883, 19.472], [9.175, 5.836, 23.867], [0.427, 1.731, 23.437], [5.679, 9.649, 22.331], [3.691, 1.07, 19.155], [5.677, 5.84, 23.863], [2.144, 9.501, 20.167], [7.448, 1.008, 15.015], [2.169, 3.63, 20.168], [7.43, 0.263, 22.039], [5.677, 3.027, 23.811], [9.179, 3.023, 23.819], [2.177, 9.652, 22.328], [2.174, 8.28, 23.8], [0.427, 8.24, 21.847], [7.428, 6.985, 23.436], [0.427, 0.266, 22.041], [9.177, 4.395, 22.344], [7.437, 2.986, 21.858], [5.674, 8.281, 23.806], [7.542, 1.525, 17.882], [3.928, 8.24, 21.848], [10.474, 3.843, 18.016], [0.296, 2.9, 19.695], [9.139, 4.22, 20.203], [9.683, 10.403, 16.679], [5.578, 0.127, 18.5], [2.233, 6.908, 19.639], [7.432, 8.235, 21.849], [3.927, 5.513, 22.051], [3.146, 10.042, 12.863], [3.931, 0.266, 22.043], [5.678, 4.401, 22.341], [2.18, 3.026, 23.811], [6.748, 8.943, 15.214], [7.419, 6.655, 18.159], [9.565, 5.63, 16.294], [0.426, 6.987, 23.433], [0.884, 9.254, 12.034], [3.825, 8.088, 19.769], [9.176, 0.58, 23.857], [9.216, 9.352, 20.116], [7.43, 5.512, 22.05], [2.175, 4.399, 22.34], [3.93, 2.988, 21.854], [9.055, 1.67, 19.987], [0.628, 1.068, 18.848], [10.425, 8.284, 15.311], [6.05, 5.569, 11.977], [0.753, 8.905, 17.942], [4.282, 3.266, 15.577], [7.747, 2.255, 16.253], [5.301, 5.043, 13.792], [1.83, 10.172, 16.124], [8.777, 9.314, 12.959], [9.999, 4.194, 13.767], [8.457, 7.987, 14.522], [8.142, 8.115, 11.189], [8.274, 2.556, 13.397], [9.373, 5.192, 12.074], [5.27, 0.412, 16.432], [7.578, 4.167, 12.2], [7.426, 4.107, 18.096], [9.947, 10.202, 12.03], [3.228, 1.08, 15.152]]}, "run_times": ["melt and quench of 2 cells with the learned potential PET-MAD, 64 runs (164 atoms): 2,341 to 5,345 s each on 4 vCPUs (AMD EPYC, Intel Xeon).", "r²SCAN relaxation, 128 runs (164 atoms): 129 to 1,800 s each on 16 vCPUs (AMD EPYC, Intel Xeon).", "HSE06 single point, 4 runs (164 atoms): 453 to 1,175 s each on 16 vCPUs (AMD EPYC, Intel Xeon)."]}